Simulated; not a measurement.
{"formula": "RuAuSb6", "space_group": "C2/m", "property": "Mössbauer parameters", "of": {"nucleus": "121Sb"}, "method": {"name": "r²SCAN+rVV10", "program": "dft", "known_error": "In our tests its isomer shifts missed 16 measured ones by 0.5 mm/s on average, and its quadrupole couplings missed 83 measured ones of various elements, three of them Sb's, by 10% in the median."}, "notes": ["The parameters are for atoms at rest. Velocities are for the γ ray of 37.13 keV. The coupling is eQVzz, for the ground level's tabulated quadrupole moment Q of −543 mb (Stone, IAEA, INDC(NDS)-0833, 2021). A site's number counts its element's sites in the structure's order.", "The isomer shift is against InSb, from the density at the nucleus by a straight line that is fitted to the measured shifts of 16 sites. In our tests that line put InSb itself at +0.47 mm/s, and not at zero. How well it ranks similar crystals hasn't been tested.", "Spin–orbit coupling is left out, which can move the gradients at and beside Au and Sb. In our tests it moved some heavy elements' by next to nothing, and Bi's in Bi₂Se₃ by over half.", "Where the asymmetry is near 1, the signs and Vzz's axis say little."], "structure": {"cell": {"a": 13.314, "b": 9.42, "c": 9.447, "beta": 134.45}, "sites": [["Ru", "4e", 0.25, 0.25, 0], ["Au", "4f", 0.25, 0.25, 0.5], ["Sb", "4i", 0.1436, 0, 0.2948], ["Sb", "4i", 0.1695, 0, 0.0164], ["Sb", "8j", 0.0098, 0.3474, 0.8541], ["Sb", "8j", 0.1516, 0.1569, 0.6622]], "relaxed_in": "r²SCAN+rVV10", "starting_structure": "a calculated one from the Alexandria database"}, "values": {"sites": {"Sb1": {"isomer_shift_mm_per_s": -1.71, "quadrupole_coupling_mm_per_s": -2.6, "Vzz_1e21_V_per_m2": 5.92, "asymmetry": 0.89, "Vzz_axis": "along b"}, "Sb2": {"isomer_shift_mm_per_s": -0.51, "quadrupole_coupling_mm_per_s": 12.69, "Vzz_1e21_V_per_m2": -28.9, "asymmetry": 0.7, "Vzz_axis": "along b"}, "Sb3": {"isomer_shift_mm_per_s": -1.05, "quadrupole_coupling_mm_per_s": 8.43, "Vzz_1e21_V_per_m2": -19.2, "asymmetry": 0.28, "Vzz_axis": "towards a neighbouring Ru"}, "Sb4": {"isomer_shift_mm_per_s": -1.02, "quadrupole_coupling_mm_per_s": 8.0, "Vzz_1e21_V_per_m2": -18.2, "asymmetry": 0.3, "Vzz_axis": "towards a neighbouring Ru"}}, "mean_isomer_shift_mm_per_s": -1.06}, "ground_state": {"method": "r²SCAN+rVV10", "program": "dft", "energy_above_hull_meV_per_atom": 19, "magnetic_order": "none"}, "notes_on_the_results": {"notes": ["By Löwdin's projections, Sb2's valence shell holds 1.66 s and 3.20 p electrons, of which the p orbital along the axis of Vzz holds 1.22 electrons, and the two across it 0.99 each on average; Sb3's valence shell holds 1.72 s and 3.27 p electrons, of which the p orbital along the axis of Vzz holds 1.18 electrons, and the two across it 1.04 each on average; Sb4's valence shell holds 1.72 s and 3.26 p electrons, of which the p orbital along the axis of Vzz holds 1.17 electrons, and the two across it 1.05 each on average. These counts move charge from anions to cations, so they compare only between sites with like neighbours, and to about 0.03 electron. In our tests such counts followed large changes of a gradient, but not always those of about 10%. In a few test crystals an s electron was worth about −19 mm/s of shift, and a p electron +1."]}, "run_times": {"this_property": ["r²SCAN+rVV10 single point with electric field gradients, 2 runs (16 atoms): 28 s (6×6×6 k-mesh) and 48 s (500 k-points) on 16 vCPUs (Intel Xeon).", "r²SCAN+rVV10 single point (16 atoms, 6×6×6 k-mesh): 19 s on 16 vCPUs (AMD EPYC).", "Together these used 25 vCPU-minutes."]}}